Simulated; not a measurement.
{"formula": "Tl2Np2HfS6", "space_group": "C2/m", "property": "Mössbauer parameters", "of": {"nucleus": "237Np"}, "method": {"name": "r²SCAN+rVV10", "program": "dft", "known_error": "In our tests its isomer shifts missed 6 measured ones by 6 mm/s on average, of a range of 92."}, "notes": ["The parameters are for atoms at rest. They are calculated with harder PAW data than usual. Velocities are for the γ ray of 59.54 keV. The coupling is eQVzz, for the ground level's tabulated quadrupole moment Q of +3886 mb (Stone, IAEA, INDC(NDS)-0833, 2021).", "The isomer shift is against NpAl₂, from the density at the nucleus by a straight line that is fitted to the measured shifts of 6 sites. So few sites, of which only one is in a metal, make the known error itself unsure. The one of Np(VI) was missed by 16 mm/s when it was left out of the fit. We haven't compared this nucleus's calculated couplings with measured ones.", "Spin–orbit coupling is left out, which can move the gradients at and beside Tl, Np and Hf. In our tests it moved some heavy elements' by next to nothing, and Bi's in Bi₂Se₃ by over half.", "The gradients are those of the magnetic state, whose order, uneven filling of the orbitals or slight distortion can give a site a gradient or an asymmetry that the structure's symmetry forbids.", "The remaining notes are on the crystal's structure and ground state.", "A partly filled 5f shell has several states in r²SCAN, and a calculation can end in one that is up to 0.1 eV per atom above the lowest, with another gap and another ranking of the magnetic orders.", "The ground state's moments on neptunium are the spins alone, without the orbital moments that spin–orbit coupling brings. The real moments on neptunium, and their order, may be quite different, or they may vanish.", "r²SCAN puts the filled 5f levels of neptunium too high and the empty ones too low, so the real gap may be much wider than r²SCAN's.", "With spin–orbit coupling a gap in r²SCAN+rVV10 is usually too narrow, so it needn't be nearer the real one than the gap without.", "r²SCAN+rVV10 can choose the wrong magnetic order, or give one to a crystal that really has none."], "values": {"sites": {"Np": {"isomer_shift_mm_per_s": 19, "quadrupole_coupling_mm_per_s": null}}}, "structure": {"cell": {"a": 6.901, "b": 11.837, "c": 7.758, "beta": 107.58}, "sites": [["Tl", "4g", 0, 0.1713, 0], ["Np", "4h", 0, 0.3339, 0.5], ["Hf", "2c", 0, 0, 0.5], ["S", "4i", 0.2377, 0, 0.3008], ["S", "8j", 0.2219, 0.1545, 0.6957]], "relaxed_in": "r²SCAN+rVV10", "starting_structure": "a calculated one from the Alexandria database"}, "ground_state": {"method": "r²SCAN+rVV10", "program": "dft", "energy_above_hull_meV_per_atom": 51, "magnetic_order": "antiferromagnetic"}, "notes_on_the_results": {"notes": ["At Np the calculation gives a quadrupole coupling eQVzz of +36.72 mm/s, from Vzz = +18.8 at 57° to its shortest bond (to S) and η = 0.04, with Vzz in 10²¹ V/m².", "No quadrupole coupling is given as a value, since the f shell may be partly filled, and this calculation can't be relied on for which of its orbitals are filled.", "No hyperfine field is given, since at Np it usually comes mostly from the 5f electrons' orbital moment, which needs spin–orbit coupling."]}, "run_times": {"this_property": ["r²SCAN+rVV10 single point with electric field gradients, with its SCF unconverged (22 atoms, 90 k-points, spin-polarised, 800 eV cutoff): 47 min on 16 vCPUs (Intel Xeon).", "r²SCAN+rVV10 single point with electric field gradients (22 atoms, 90 k-points, spin-polarised, 800 eV cutoff): 55 min on 32 vCPUs (Intel Xeon).", "Together these used 42 vCPU-hours."]}}